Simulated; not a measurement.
{"film": "amorphous In–Ga–Zn oxide (In:Ga:Zn = 2:1:1)", "defect": "one H in an oxygen vacancy", "method": "Plane-wave PAW DFT in VASP 6.6.1, with the potentials In_d, Ga_d_GW, Zn, O and H, at 450 eV, in a periodic amorphous cell of about 72 metal atoms, made self-consistent at the one k-point (¼, ¼, ¼). Each run begins with a rough one in PBEsol, which in a charged cell gives a BRMIX warning, as it starts from neutral atoms. Every run is a single point at a structure that r²SCAN relaxed in our DFT code, in a cell that a learned potential had quenched. A defect's structure is a minimum from a search about one site. It needn't be the lowest there, nor its charge the stable one. The cell has one defect for about 100 O, and a uniform background cancels any charge. Its O are matched to the perfect film's by the least movement, which also names any vacant site, and a distance from the defect is from the nearest of that site and its H. r²SCAN and LAK are meta-GGAs, and HSE06 is a screened hybrid. A quadrupole coupling, as NMR sees it, is C_Q = eQV_zz/h, where V_zz is the largest principal value in size of the electric field gradient at the nucleus, with the atoms at rest and no spin. η is that tensor's asymmetry, from 0 to 1, and near 1 the sign of C_Q means little. Q is 2.85783 for ²H, −25.58 for ¹⁷O, 772 for ¹¹⁵In, 107 for ⁷¹Ga and 122 for ⁶⁷Zn, in mb (Pyykkö, Mol. Phys. 116, 1328, 2018), the last good to 8%. The cores are frozen, so their polarisation is left out. The atoms described are any H, any hydroxyl's O, the nearest metal to any H on metal and, where electrons are trapped, the nearby metal or pair of metals whose spheres gain most s electrons in r²SCAN. Beside an H, those must also match the metals that hold the electrons in our DFT code. If that leaves no O or no metal, the most changed one is added, which is that within 4 Å whose 1s level the defect moves most, up or down. In, Ga and Zn count as bonded to O within 2.65, 2.35 and 2.5 Å, and to H within 2.45, 2.2 and 2.25, and H to O within 1.3.", "film's_making": "The film is modelled by 8 cubic, periodic and stoichiometric cells of 171 atoms, with no surface and no hydrogen of their own. A learned potential cooled each from a melt, at 10 K/ps from 1,900 to 700 K, at no pressure. r²SCAN relaxed the cells to zero pressure, though a cube keeps a shear stress of about 1 GPa, and aged them: it put a vacancy (neutral, and +2) or a proton at each O, or a hydride beside each metal atom, relaxed, undid that and relaxed again, and kept any form that was over 0.04 eV lower with no O–O or metal–metal bond. A wider search can still find lower ones. A sputtered or ALD film isn't made so, and its structure may differ.", "known_errors": "Against PySCF's r²SCAN with all electrons in 11 small molecules, the gradients at In, Ga and Zn were on average 10 to 12% too small with the usual potentials, and 2 to 4% with semicore ones, which free the next s and p shells. With either they were about 4% too small at O, and 3% too large at H. In four cells of amorphous InGaZnO₄, semicore potentials raised In's by 10%, Ga's by 9% and Zn's by 4%. No value here is corrected for that. In five defects' cells with the usual potentials, a cutoff of 600 eV or four k-points moved an element's in r²SCAN by under 1% on average. No larger cell was tried, and no second code has repeated a film.", "lab_check": "Against seven measured couplings of Zn, Ga and O in crystalline oxides and hydroxides, r²SCAN's median miss was 20%, which misses our bar of 15%, LAK's 20% and HSE06's 18%. r²SCAN's were 20 to 26% too small at three Ga, 43% at the one Zn, and up to 17% too large at three O. With semicore potentials, which we tried afterwards, its median miss was 18%. We found none at In or H, or in a film.", "series": "Quadrupole couplings: single H atoms in oxygen vacancies in amorphous In–Ga–Zn oxide (In:Ga:Zn = 2:1:1)", "cell": {"name": "cell 1, site 74", "atoms_with_no_defect": "In36 Ga18 Zn18 O99", "side_Å": 13.07, "film's_density_g/cm³": 6.1}, "charge": "−1", "hydrogen_is": "H on metal", "metals_about_the_vacant_site_in_the_perfect_film": "In2Zn2", "atoms_within_4_Å_of_the_defect_or_described_below,_by_their_numbers_in_this_cell,_xyz_in_Å": "the vacant site: 0.37 -0.54 -0.41; H 170: 0.00 0.00 0.00; Zn 69: -0.38 -1.73 0.02; Zn 58: 0.52 0.38 1.52; In 4: -1.57 0.43 -1.64; In 14: 1.83 -0.53 -2.40; O 83: -1.40 -1.67 -1.78; O 109: 0.27 1.02 -2.48; O 77: -2.48 1.07 0.09; O 74: 2.91 0.52 -0.86; O 89: -1.96 -1.84 1.14; In 12: 1.68 -3.17 -0.43; O 123: -0.58 1.74 2.30; O 142: 2.37 0.92 1.63; O 148: 0.48 -1.16 2.78; O 168: 1.15 3.16 -0.01; Ga 38: 2.63 2.12 0.15; O 116: 2.82 -2.42 -2.03; O 117: 3.19 -2.10 1.13; Ga 53: 3.65 -0.31 1.02; In 10: -2.20 2.66 1.48; O 158: 0.96 -1.63 -3.96; In 16: -3.72 -0.51 0.78; Zn 64: 2.04 -2.28 2.78", "about_this_form": ["A wider search in r²SCAN has since found a lower form at this site and charge.", "In r²SCAN this form's highest filled level lies over the conduction edge or within 0.3 eV of it, so in a larger cell the band may take its electrons.", "Its H is bonded as at charge +1, and metals nearby trap the two further electrons. Except in Ga-rich films with no In, such forms nearly always lie over their site's form at +1 in HSE06, even with the Fermi level at the conduction edge.", "The film doesn't go back once this defect is undone, so its changes include a lasting rearrangement."], "nuclei": [{"nucleus": "²H of atom 170", "is": "an H on metal", "neighbours_(and_how_many_O_each_metal_has)": "Zn at 1.66 Å (3 O), Zn at 1.77 Å (2 O), In at 2.31 Å (4 O); nearest O at 2.69 and 2.71 Å", "C_Q_MHz": {"r²SCAN": 0.047, "LAK": 0.048, "HSE06": 0.048}, "η": {"r²SCAN": 0.8, "LAK": 0.79, "HSE06": 0.81}}, {"nucleus": "¹⁷O of atom 109", "is": "the most changed O within 4 Å", "neighbours_(and_how_many_O_each_metal_has)": "Ga at 1.84 Å (4 O), In at 2.10 Å (4 O), In at 2.20 Å (5 O)", "from_the_defect_Å": 2.59, "in_the_perfect_film": "Ga at 1.80 Å (4 O), In at 2.10 Å (5 O), In at 2.19 Å (6 O)", "moved_from_there_Å": 0.17, "in_the_perfect_film_in_r²SCAN": {"C_Q_MHz": 5.45, "η": 0.61}, "C_Q_MHz": {"r²SCAN": 6.13, "LAK": 5.73, "HSE06": 6.36}, "η": {"r²SCAN": 0.23, "LAK": 0.24, "HSE06": 0.23}}, {"nucleus": "⁶⁷Zn of atom 58", "is": "the nearest metal to an H on metal", "neighbours": "O at 1.91, 1.93 and 1.99 Å; H at 1.66 Å; nearest metal Zn at 2.74 Å", "from_the_defect_Å": 1.66, "in_the_perfect_film": "O at 1.93, 1.95, 1.97 and 2.03 Å; nearest metal Zn at 2.99 Å", "moved_from_there_Å": 0.17, "in_the_perfect_film_in_r²SCAN": {"C_Q_MHz": -15.5, "η": 0.3}, "C_Q_MHz": {"r²SCAN": -6.4, "LAK": 6.5, "HSE06": 6.7}, "η": {"r²SCAN": 0.96, "LAK": 0.96, "HSE06": 0.91}}, {"nucleus": "¹¹⁵In of atom 12", "is": "a metal with a share of the trapped electrons", "neighbours": "O at 2.11, 2.22, 2.23 and 2.42 Å; nearest metal Zn at 2.56 Å", "from_the_defect_Å": 2.94, "in_the_perfect_film": "O at 2.07, 2.12, 2.13, 2.30, 2.40 and 2.40 Å; nearest metal Ga at 3.04 Å", "moved_from_there_Å": 1.71, "s_electrons_gained_in_r²SCAN": 0.18, "in_the_perfect_film_in_r²SCAN": {"C_Q_MHz": 262, "η": 0.77}, "C_Q_MHz": {"r²SCAN": 375, "LAK": 377, "HSE06": 393}, "η": {"r²SCAN": 0.56, "LAK": 0.6, "HSE06": 0.57}}, {"nucleus": "⁶⁷Zn of atom 69", "is": "a metal with a share of the trapped electrons", "neighbours": "O at 1.94 and 2.07 Å; H at 1.77 Å; nearest metal In at 2.56 Å", "from_the_defect_Å": 1.47, "in_the_perfect_film": "O at 1.91, 1.96, 2.00 and 2.08 Å; nearest metal In at 2.94 Å", "moved_from_there_Å": 0.47, "s_electrons_gained_in_r²SCAN": 0.1, "in_the_perfect_film_in_r²SCAN": {"C_Q_MHz": -21.6, "η": 0.93}, "C_Q_MHz": {"r²SCAN": -21.0, "LAK": -22.1, "HSE06": -22.3}, "η": {"r²SCAN": 0.31, "LAK": 0.31, "HSE06": 0.31}}], "other_atoms_within_4_Å": {"columns": "the atom (and its neighbours), its distance from the defect in Å, C_Q in MHz in the perfect film in r²SCAN, the same here in r²SCAN, LAK and HSE06, and η here in r²SCAN", "rows": ["In 4 (4 O and 1 H, was 5 O) 2.31 141 -158 -157 -166 0.55", "In 14 (5 O, was 6 O) 2.46 -139 234 230 246 0.62", "O 83 (In2GaZn) 2.52 1.17 -2.91 -2.78 -3.08 0.40", "O 77 (In3) 2.71 5.44 5.14 4.84 5.38 0.70", "O 74 (In2Ga2, was In2Ga) 2.78 4.44 -2.87 -2.72 -2.98 0.40", "O 89 (InGaZn) 2.92 3.78 4.47 4.16 4.65 0.57", "O 123 (InGaZn) 2.94 5.44 5.25 4.86 5.46 0.41", "O 142 (Ga2Zn) 3.02 3.79 2.76 2.55 2.85 0.83", "O 148 (GaZn2, was Ga2Zn2) 3.05 1.77 2.72 2.54 2.83 0.56", "O 168 (InGaZn) 3.36 4.16 3.53 3.24 3.71 0.63", "Ga 38 (5 O, was 4 O) 3.38 -14.4 -16.4 -16.4 -16.9 0.95", "O 116 (In2Ga) 3.49 5.16 4.84 4.49 5.08 0.83", "O 117 (In2GaZn, was InGaZn) 3.57 4.45 -3.02 -2.92 -3.20 0.76", "Ga 53 (5 O, was 4 O) 3.59 18.9 20.3 20.7 21.3 0.60", "In 10 (5 O) 3.76 -254 245 241 257 0.78", "O 158 (In2Zn) 3.76 1.86 2.86 2.67 2.98 0.66", "In 16 (6 O) 3.84 211 265 262 279 0.48", "Zn 64 (4 O) 4.00 13.7 -17.5 -17.6 -18.0 0.21"]}, "run_times": ["r²SCAN ground state, with core levels and field gradients, in VASP, 2 runs (171 atoms): 657 to 725 s each on 16 vCPUs (AMD EPYC).", "LAK ground state, with core levels and field gradients, in VASP (171 atoms): 970 s on 16 vCPUs (AMD EPYC).", "HSE06 ground state, with core levels and field gradients, in VASP (171 atoms): 4,174 s on 16 vCPUs (AMD EPYC)."]}